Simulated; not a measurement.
{"what": "the Ga 2p, Si 2p and O 1s XPS lines at a defect", "defect": "a vacancy of O", "place": "1.8 Å into the amorphous SiO₂ from interface 2, the N face, (000-1), of GaN under SiO₂", "stack": "SiO₂ on the polar faces of GaN", "series": ["XPS lines: the O vacancy in a stack of SiO₂ on the polar faces of GaN, by its depth at interface 2, the N face, (000-1), of GaN under SiO₂"], "model": "The clean cell has 266 atoms and is 11.5 × 11.5 Å in the plane. It repeats 12 Å of GaN and 13 Å of amorphous SiO₂, with no vacuum. In the plane the GaN has r²SCAN's lattice constant (a = 3.184 Å). The film is one small, fully bonded network of about 2.3 g/cm³, which stands in for the glass. Interface 1 has 12 Ga–O bonds to the film. Interface 2 has seven N–Si and four N–Ga bonds to the film, with four Ga atoms in the film beside it. Both faces' bonding was chosen by counting electrons, to fill every bond and to offset the crystal's polarisation. The cell has one threefold Ga atom and three threefold O atoms. The cell is one of 48 networks that were annealed by switching bonds under a model of springs, with six H atoms on chosen sorts of site. The learned potential PET-MAD relaxed the lowest, and r²SCAN chose among eight for a low energy, a clean gap, a small field in the channel and a usual density. The cell was aged until 47 anneals and pushes with PET-MAD proposed nothing that r²SCAN put 0.01 eV lower. r²SCAN then relaxed its atoms and its period. A real interface has many local structures, and this is only one.", "method": "XPS binding energies by ΔSCF in VASP 6.6.1, with plane waves to 420 eV and PAW potentials, in the screened hybrid HSE06, the meta-GGA r²SCAN and the GGA PBEsol, each self-consistent. A binding energy is the total energy with one core electron taken from one atom, less the ground state's, with the atoms held. The valence electrons relax about the hole. The hole is spherical and has no spin, and the other core electrons are frozen, so there are no multiplets, spin–orbit splittings, satellites or widths. The structures were relaxed beforehand in our DFT code's HSE06. The runs have the one k-point (¼, ¼, ¼). The electron leaves the cell, and the hole's periodic images are removed by this study's own solution of Komsa and Pasquarello's model, with the layers' calculated optical permittivities. That leaves a lone hole at its nearest interface, with the thick layer on each side going on for ever, and with any layer of under 8.5 Å between them as it is. No layer has free carriers. The defect has the lowest form that a search found near its site, from starts that were built by rule or proposed by learned potentials. It's named as it was built, and its bonds show what it became. Only a few of the added and near atoms have a hole. Most near ones were picked for a bond to an added atom or for the largest change of their potential in our DFT code, so they aren't typical. Each charge has the spin that a search for lower electronic states found in our DFT code, and keeps it with the hole. Of the charges that stayed at the defect, those given are up to three that HSE06 has lowest as the Fermi level crosses the gap of GaN, with the one at its top, and the neutral one of a bare O vacancy. None under −4 was tried, and those over +4 only for some impurities and added protons. The defect's own images are removed by that model too, with static permittivities, and its cell is lined up with the clean stack at the far atoms. The PAW files are Ga_d, H, N, O and Si_GW. VASP's warning from BRMIX comes once, as a charged cell's run starts from neutral atoms' densities, and is harmless there. Where mixing didn't settle, a run went on by direct minimisation, and any error from FEXCP is that first try's.", "known_errors": "Against measurements, this study's HSE06 values (r²SCAN's at metals) were off on average by 0.32 eV (28.4%) in 55 shifts of atoms at interfaces or defects (with the right sign in 50 of the 51 of 0.3 eV or more), 0.33 eV (12.1%) in 16 shifts between layers (with the right sign in 16 of the 16 of 0.3 eV or more) and 0.42 eV (42% of a typical shift of 1 eV) in 38 lines counted from another element's or from a metal's Fermi level. Our marks are 25% with nine right signs in ten for each of the first two groups, and 0.5 eV for the third. By those, the first misses. Without GeO₂'s values, whose miss led us to change Ge's PAW file, the first group was 0.29 eV (26.6%) off, and the first misses. 49 more measured values have no calculated one. A measured peak's assignment to a bonding is itself often inferred, and some were measured on another shell, as Ga's and Ge's 3d. Of the shifts in the first two groups, Ga's 6 were 0.39 eV (55%) off, too small; Si's 36 were 0.20 eV (10.8%) off; O's 12 were 0.50 eV (32.1%) off. As a test of the frozen core, HSE06's shifts between gas molecules were set against all-electron ΔSCF in PySCF: Ga 2p was, on average over 2 shifts, 0.08 eV (5%) too large; Si 2p was, on average over 5 shifts, 0.26 eV (12%) too large; O 1s was, on average over 15 shifts, 0.02 eV (1%) off. In r²SCAN, a cell of twice the area moved six shifts in three clean stacks by up to 0.04 eV (4% of a shift of 1 eV), and a 4 × 4 mesh of k-points by up to 0.01. A shift between two layers includes this model's interface dipole. Its error can only be judged from the band offsets, which have the functional's own error too. In our DFT code's HSE06 its barrier for holes from GaN into amorphous SiO₂, at its (0001) face, is 1.16 eV (53%) under the median of 4 laboratories' measurements, which span 1.4 eV. In our DFT code's HSE06 its barrier for holes from GaN into amorphous SiO₂, at its (000-1) face, is 1.60 eV (60%) under the median of 2 laboratories' measurements, which span 1.1 eV. Over this study's defects the size checks average 0.02, 0.03 and 0.07 eV at charges 0, ±1 and ±2 (about 9, 3 and 6% of the initial-state changes), though far-reaching forms have none. At ±3 and ±4, where few have one, the correction for the defect's images averages 0.4 eV (25%). No higher charge has one, so those are the least sure. ", "notes": ["With the defect in charge +2, a neighbouring O has moved into the vacant site; O159 lies 2.2 Å from its own site in the clean stack; O159 has moved onto the site of O160.", "No value is given where the far atoms' levels don't move as a lone hole would move them, so that its images can't be removed. That is so in PBEsol for Ga157 in charge +2."], "conventions": "A shift is positive where the binding energy is higher, and counts from a layer's mean line in the clean stack: Ga 2p from that of the GaN and Si 2p and O 1s from that of the amorphous SiO₂. A mean line is that of the layer's regular inner atoms, with their mean initial state and the mean screening of up to three of them. A shift's initial-state part is that of the core's Kohn–Sham level in the ground state, and its final-state part is the rest, which comes from how the hole is screened. Each binding energy is calculated as a difference from the same line in a gas, and put on an absolute scale by the measured Si 2p at 107.3 eV in SiH₄ (as given in Ozaki, arXiv:1607.05544, 2016) and O 1s at 539.9 eV in H₂O (as given in Huang, J. Chem. Theory Comput., 20, 7990, 2024). A shift uses no measured value. The valence edge of GaN is its bulk's, at the layer's middle in the clean stack, in each functional's own bands, and a crystal's includes spin–orbit coupling. Its distance from this cell's last filled level is our DFT code's, with r²SCAN's for PBEsol. A measurement from the Fermi level is higher by that level's height over the edge. An IAO charge is an atom's charge in our DFT code's intrinsic atomic orbitals, in HSE06, without the hole. Atoms keep their numbers in the clean stack. A depth counts from the plane that divides two layers, which an interface's own atoms can lie on either side of. Interface 1 is the Ga face, (0001), of GaN under SiO₂. Interface 2 is the N face, (000-1), of GaN under SiO₂. Added atoms follow the last. A change is an atom's binding energy with the defect, less its own in the clean stack. Places in Å count from the defect's centre, with z across the layers. A size check is what a cell of twice the area, relaxed again, would add to a line's initial-state part, going by the potential at that atom in our DFT code's HSE06. The values don't include it.", "mean_lines_of_the_clean_stack": [{"line": "Ga 2p", "layer": "GaN", "inner_atoms": 45, "of_which_a_hole_counts_in_the_mean": 1, "shift_eV": "the zero", "Ga 2p binding energy from the valence edge of GaN, less that of gaseous GaCl₃ from the vacuum, eV": {"HSE06": -11.11, "r²SCAN": -10.52, "PBEsol": -10.16}, "standard_deviation_of_their_initial_state_shifts_in_PBEsol_eV": 0.11, "slope_of_the_layer's_initial_state_shifts_along_z_in_PBEsol_eV_per_nm": -0.02, "part of the line that is screening by the other layers, in the continuum model, eV": 0.05}, {"line": "Si 2p", "layer": "amorphous SiO₂", "inner_atoms": 19, "of_which_a_hole_counts_in_the_mean": 3, "shift_eV": "the zero", "Si 2p binding energy from the valence edge of GaN, eV": {"HSE06": 100.65, "r²SCAN": 101.21, "PBEsol": 101.28}, "standard_deviation_of_their_initial_state_shifts_in_PBEsol_eV": 0.14, "slope_of_the_layer's_initial_state_shifts_along_z_in_PBEsol_eV_per_nm": 0.08, "part of the line that is screening by the other layers, in the continuum model, eV": -0.13}, {"line": "O 1s", "layer": "amorphous SiO₂", "inner_atoms": 36, "of_which_a_hole_counts_in_the_mean": 3, "shift_eV": "the zero", "O 1s binding energy from the valence edge of GaN, eV": {"HSE06": 529.62, "r²SCAN": 530.25, "PBEsol": 530.56}, "standard_deviation_of_their_initial_state_shifts_in_PBEsol_eV": 0.16, "slope_of_the_layer's_initial_state_shifts_along_z_in_PBEsol_eV_per_nm": 0.08, "part of the line that is screening by the other layers, in the continuum model, eV": -0.13}], "the_same_atoms_in_the_clean_stack": [{"atom": "Ga157", "place": "1.4 Å into the amorphous SiO₂ from interface 2", "bonds_angstrom": {"O160": 1.783, "O158": 1.792, "O159": 1.82, "N12": 2.064}, "iao_charge": 1.11, "Ga 2p shift, eV": {"HSE06": -0.18, "r²SCAN": -0.19, "PBEsol": -0.17}, "parts_of_PBEsol's_shift_eV": {"initial_state": -0.94, "final_state": 0.77}}, {"atom": "Si206", "place": "1.1 Å into the amorphous SiO₂ from interface 2", "bonds_angstrom": {"O160": 1.554, "O246": 1.622, "O251": 1.644, "N11": 1.778}, "iao_charge": 1.72, "Si 2p shift, eV": {"HSE06": -0.8, "r²SCAN": -0.81, "PBEsol": -0.76}, "parts_of_PBEsol's_shift_eV": {"initial_state": -0.2, "final_state": -0.56}}, {"atom": "O159", "place": "1.3 Å into the amorphous SiO₂ from interface 2", "bonds_angstrom": {"Si208": 1.582, "Ga157": 1.82}, "bond_angles_degrees": [119], "iao_charge": -0.88, "O 1s shift, eV": {"HSE06": -1.42, "r²SCAN": -1.43, "PBEsol": -1.34}, "parts_of_PBEsol's_shift_eV": {"initial_state": -0.46, "final_state": -0.88}}], "with_the_defect": [{"charge": "+2", "net_spin_moment_mu_B": 0, "Fermi levels at which our DFT code's HSE06 has it lowest of the charges that stayed at the defect, in eV over the valence edge of GaN where that layer comes nearest, in a gap of 3.21 eV": [0.0, 2.02], "place": "1.7 Å into the amorphous SiO₂ from interface 2", "new_bonds_angstrom": {"Ga157–O249": 2.05, "O159–Si206": 1.72, "O172–Si192": 2.02}, "atoms_with_a_hole": [{"atom": "Ga157", "which": "1.8 Å from the defect's centre", "place": "1.4 Å into the amorphous SiO₂ from interface 2", "bonds_angstrom": {"O158": 1.765, "O159": 1.955, "N12": 1.957, "O249": 2.049}, "iao_charge": 1.07, "Ga 2p shift, eV": {"HSE06": 2.51, "r²SCAN": 2.39}, "change_eV": {"HSE06": 2.69, "r²SCAN": 2.58}}, {"atom": "Si206", "which": "1.5 Å from the defect's centre", "place": "1.0 Å into the amorphous SiO₂ from interface 2", "bonds_angstrom": {"O251": 1.598, "O246": 1.622, "O159": 1.715, "N11": 1.73}, "iao_charge": 1.72, "Si 2p shift, eV": {"HSE06": 1.41, "r²SCAN": 1.33, "PBEsol": 1.27}, "parts_of_PBEsol's_shift_eV": {"initial_state": 1.94, "final_state": -0.67}, "change_eV": {"HSE06": 2.21, "r²SCAN": 2.14, "PBEsol": 2.03}, "parts_of_PBEsol's_change_eV": {"initial_state": 2.14, "final_state": -0.11}}, {"atom": "O159", "which": "0.8 Å from the defect's centre", "place": "1.4 Å into the amorphous SiO₂ from interface 2", "bonds_angstrom": {"Si206": 1.715, "Si208": 1.803, "Ga157": 1.955}, "bond_angles_degrees": [112, 118, 121], "iao_charge": -0.8, "O 1s shift, eV": {"HSE06": 2.43, "r²SCAN": 2.34, "PBEsol": 2.22}, "parts_of_PBEsol's_shift_eV": {"initial_state": 3.27, "final_state": -1.05}, "change_eV": {"HSE06": 3.85, "r²SCAN": 3.77, "PBEsol": 3.56}, "parts_of_PBEsol's_change_eV": {"initial_state": 3.73, "final_state": -0.17}}], "near_atoms_angstrom": {"O159": [0.65, 0.29, 0.32], "Si206": [0.19, -1.31, 0.75], "Ga157": [-0.86, 1.52, 0.36], "O246": [-1.31, -1.78, 0.35], "O249": [-2.2, 0.37, -0.66], "Si208": [2.32, 0.82, 0.76], "O251": [1.34, -2.25, 0.16], "N11": [0.16, -1.3, 2.48], "O158": [-0.47, 2.66, -0.93], "N12": [-0.85, 1.75, 2.31], "O255": [3.09, -0.52, 0.53], "Ga24": [-1.25, -0.01, 3.06], "Si179": [-3.42, -0.23, 0.46], "N14": [2.24, 0.97, 2.5], "Si183": [-2.66, 0.6, -2.37], "O166": [2.98, 2.11, 0.12], "Si192": [2.96, -2.19, 0.52]}, "PBEsol's initial-state changes of the near atoms' lines, with no hole, eV": {"O159 1s": 3.73, "Si206 2p": 2.14, "Ga157 2p": 2.63, "O246 1s": 1.63, "O249 1s": 2.9, "Si208 2p": 2.01, "O251 1s": 1.15, "N11 1s": 1.03, "O158 1s": 1.71, "N12 1s": 1.36, "O255 1s": 0.77, "Ga24 2p": 1.08, "Si179 2p": 1.18, "N14 1s": 1.22, "Si183 2p": 1.6, "O166 1s": 1.31, "Si192 2p": 1.11}}, {"charge": "0", "net_spin_moment_mu_B": 0, "Fermi levels at which our DFT code's HSE06 has it lowest of the charges that stayed at the defect, in eV over the valence edge of GaN where that layer comes nearest, in a gap of 3.21 eV": [2.03, 3.21], "place": "1.7 Å into the amorphous SiO₂ from interface 2", "new_bonds_angstrom": {"Ga157–Si206": 2.48}, "atoms_with_a_hole": [{"atom": "Ga157", "which": "1.3 Å from the defect's centre", "place": "1.4 Å into the amorphous SiO₂ from interface 2", "bonds_angstrom": {"O158": 1.808, "O159": 1.847, "N12": 2.198, "Si206": 2.485}, "iao_charge": 0.75, "Ga 2p shift, eV": {"HSE06": -0.21, "r²SCAN": -0.23, "PBEsol": -0.21}, "parts_of_PBEsol's_shift_eV": {"initial_state": -0.54, "final_state": 0.33}, "change_eV": {"HSE06": -0.03, "r²SCAN": -0.04, "PBEsol": -0.04}, "parts_of_PBEsol's_change_eV": {"initial_state": 0.41, "final_state": -0.45}, "size_check_eV": -0.01}, {"atom": "Si206", "which": "1.4 Å from the defect's centre", "place": "1.1 Å into the amorphous SiO₂ from interface 2", "bonds_angstrom": {"O246": 1.639, "O251": 1.668, "N11": 1.791, "Ga157": 2.485}, "iao_charge": 1.27, "Si 2p shift, eV": {"HSE06": -1.04, "r²SCAN": -1.09, "PBEsol": -0.94}, "parts_of_PBEsol's_shift_eV": {"initial_state": 0.18, "final_state": -1.12}, "change_eV": {"HSE06": -0.24, "r²SCAN": -0.28, "PBEsol": -0.18}, "parts_of_PBEsol's_change_eV": {"initial_state": 0.38, "final_state": -0.56}, "size_check_eV": 0.03}, {"atom": "O159", "which": "2.6 Å from the defect's centre", "place": "1.4 Å into the amorphous SiO₂ from interface 2", "bonds_angstrom": {"Si208": 1.576, "Ga157": 1.847}, "bond_angles_degrees": [115], "iao_charge": -0.87, "O 1s shift, eV": {"HSE06": -1.64, "r²SCAN": -1.66, "PBEsol": -1.56}, "parts_of_PBEsol's_shift_eV": {"initial_state": -0.57, "final_state": -0.99}, "change_eV": {"HSE06": -0.22, "r²SCAN": -0.23, "PBEsol": -0.22}, "parts_of_PBEsol's_change_eV": {"initial_state": -0.11, "final_state": -0.11}, "size_check_eV": 0.0}], "near_atoms_angstrom": {"Ga157": [-0.17, 1.26, 0.33], "Si206": [-0.01, -1.19, 0.69], "O246": [-1.44, -1.93, 0.39], "O251": [1.18, -2.27, 0.21], "O255": [2.53, -0.29, 0.39], "O249": [-2.43, -0.01, -0.93], "O159": [1.46, 2.12, 0.39], "O158": [-0.83, 2.34, -0.96], "N11": [0.16, -1.25, 2.47], "N12": [-0.7, 1.77, 2.4], "Si208": [2.68, 1.23, 0.84], "Ga24": [-1.21, 0.05, 3.04], "Si192": [2.75, -1.88, 0.51], "Si179": [-3.42, -0.25, 0.38], "N6": [-2.96, -0.44, 2.21], "Ga27": [1.94, -0.73, 3.1], "N14": [2.47, 1.07, 2.6]}, "PBEsol's initial-state changes of the near atoms' lines, with no hole, eV": {"Ga157 2p": 0.41, "Si206 2p": 0.38, "O246 1s": 0.16, "O251 1s": -0.05, "O255 1s": 0.13, "O249 1s": 0.26, "O159 1s": -0.11, "O158 1s": -0.06, "N11 1s": -0.03, "N12 1s": -0.31, "Si208 2p": -0.09, "Ga24 2p": -0.12, "Si192 2p": 0.03, "Si179 2p": 0.08, "N6 1s": -0.03, "Ga27 2p": -0.01, "N14 1s": -0.03}}], "agreement_of_the_functionals_on_the_changes": {"margin": 0.1, "all methods": {"on_each_atom's_sign": {"agree": 5, "disagree": 0, "too_close_to_tell": 1}, "on_each_pair's_order": {"agree": 14, "disagree": 0, "too_close_to_tell": 1}}, "r²SCAN against HSE06": {"on_each_atom's_sign": {"agree": 5, "disagree": 0, "too_close_to_tell": 1}, "on_each_pair's_order": {"agree": 14, "disagree": 0, "too_close_to_tell": 1}, "mean_difference": -0.0533, "mean_absolute_difference_as_percent_of_the_mean_size": 3.5, "mean_absolute_difference_in_changes_between_atoms_as_percent_of_their_mean_size": 2.4}, "PBEsol against HSE06": {"on_each_atom's_sign": {"agree": 4, "disagree": 0, "too_close_to_tell": 1}, "on_each_pair's_order": {"agree": 9, "disagree": 0, "too_close_to_tell": 1}, "mean_difference": -0.084, "mean_absolute_difference_as_percent_of_the_mean_size": 8.2, "mean_absolute_difference_in_changes_between_atoms_as_percent_of_their_mean_size": 8.3}}, "median minutes for one hole on 32 CPUs, with each functional starting from the last one's orbitals": {"PBEsol": 6.3, "r²SCAN": 5.8, "HSE06": 52.0}, "run_times": ["single points of the ground state in VASP, in PBEsol, then r²SCAN, then HSE06, 3 runs (265 to 266 atoms): 4,218 to 5,037 s each on 32 vCPUs (AMD EPYC, Intel Xeon).", "single points with a core hole in VASP, in PBEsol, then r²SCAN, then HSE06, 16 runs (265 to 266 atoms): 2,601 to 5,463 s each on 32 vCPUs (AMD EPYC, Intel Xeon)."]}